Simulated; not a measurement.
{"formula": "SrLuCuS3", "space_group": "Cmcm", "property": "doping limits", "method": {"name": "r²SCAN supercells of the charged native defects, at one k-point, corrected for their size, and set against HSE06's band edges", "program": "VASP 6.6.1, with our DFT code for the band edges and the permittivity, and pydefect 0.10.1 for the correction", "known_error": "Where two crystals' limits differed by 0.75 eV or more, the one with the lower value had reached the higher measured carrier density in 26 of 26 p-type pairs, mostly against three oxides, and 36 of 47 n-type ones, and in wide gaps the limits can be too hopeful by 0.7 eV or more."}, "notes": ["The limits are from vacancies of Sr, Lu, Cu and S; interstitial Sr, Lu, Cu and S; the antisites S on Sr, S on Lu, S on Cu, Sr on S, Sr on Cu, Lu on S, Lu on Sr, Lu on Cu, Cu on S, Sr on Lu, Cu on Sr and Cu on Lu. Net charges are in brackets, with any spin. With its electrons paired, each is taken at its usual charges, or, if it has none, at growing charges of both signs, up to one that is too great for it, and beyond 4 only as far as its ions' full charges lead. Unpaired electrons are tried where one of those states has a level for them. A listed state needn't be the defect's stable one anywhere in the gap, and at a high charge may include carriers that the host traps beside it. The supercell has 60 atoms, and its images lie 10.0 Å apart. There, at one mean-value k-point, away from Γ, VASP relaxed 123 defect structures with PBEsol, and then, with r²SCAN, each defect's best at each charge that it held. A relaxation stops, often at its first step in the second functional, once it is predicted to gain under 4 meV more in the first or 8 meV in the second, and that gain is counted. One that runs out of steps may have up to 50 meV left. The size correction (after Kumagai and Oba) uses a static permittivity of 11.7 to 17.7 by axis.", "A limit is the Fermi level at which the first of these native defects costs nothing, and says nothing of whether a dopant dissolves or is shallow.", "The remaining notes are on the crystal's structure and ground state.", "r²SCAN puts Cu's and Ag's filled d levels too high, so such a compound's gap is typically 0.6 to 1.1 eV too narrow, and can close."], "values": {"host_band_gap_eV": 2.27, "p_type_limit_above_valence_band_eV": -0.24, "n_type_limit_below_conduction_band_eV": 0.68, "growth_for_these_limits": "the best for each doping"}, "structure": {"cell": {"a": 3.889, "b": 12.977, "c": 10.01}, "sites": [["Sr", "4c", 0, 0.2518, 0.25], ["Lu", "4a", 0, 0, 0], ["Cu", "4c", 0, 0.5283, 0.25], ["S", "4c", 0, 0.9256, 0.25], ["S", "8f", 0, 0.3653, 0.5648]], "relaxed_in": "r²SCAN", "starting_structure": "a measured one from the Crystallography Open Database"}, "ground_state": {"method": "r²SCAN", "program": "our DFT code", "energy_above_hull_meV_per_atom": 0, "magnetic_order": "none"}, "notes_on_the_results": {"notes": ["Aligned by the mean electrostatic potential, HSE06's valence-band top lies 0.62 eV below r²SCAN's, and its conduction-band bottom 0.09 eV above r²SCAN's, whose gap is 1.56 eV with the supercell's settings. The chemical potentials are bounded by the crystal's competing phases, calculated in our DFT code with r²SCAN at 0 K. Any lower form of its own formula is ignored.", "p-type limit: −0.24 eV, counted from the valence-band top into the gap, and so inside the band. Only with the Fermi level there would interstitial Cu (+) cost nothing. By HSE06's edges that is too near the edge to tell whether p-type doping is hindered. This is in the growth that favours p-type doping most, with chemical potentials, counted from the elements at 0 K, of −4.93 eV for Sr, −5.99 eV for Lu, −0.61 eV for Cu and 0.00 eV for S, in equilibrium with elemental S, solid SrS from the Materials Project and solid SrLu₂S₄ from the Materials Project.", "In that growth, with the Fermi level at the valence-band top, the formation energies, in the order in which the donors would pin it, are 0.24 eV for interstitial Cu (+), 0.79 eV for Lu on Sr (+), 1.65 eV for the S vacancy (2+), 2.13 eV for Lu on Cu (2+), 3.61 eV for interstitial Lu (3+), 5.03 eV for Sr on S (4+), 7.05 eV for Lu on S (5+), 1.64 eV for S on Cu (+), 6.73 eV for Lu on S (4+, spin 1/2), 3.49 eV for interstitial Sr (2+), 5.29 eV for Sr on S (3+, spin 1/2), 1.85 eV for S on Lu (+), 6.57 eV for Lu on S (3+), 5.27 eV for interstitial Lu (2+, spin 1/2), 2.75 eV for the S vacancy (+, spin 1/2), 5.86 eV for Sr on S (2+), 3.72 eV for Cu on S (+), 3.75 eV for Sr on Cu (+), 7.85 eV for Lu on S (2+, spin 1/2) and 9.76 eV for Lu on S (+, spin 1). Where a defect costs more at a greater charge, by these energies it never takes that charge with the Fermi level in the gap. Interstitial Cu (+) has 4 S at 2.22 to 2.51 Å.", "n-type limit: 0.68 eV, counted from the conduction-band bottom into the gap. With the Fermi level there, the Cu vacancy (−) costs nothing. This is in the growth that favours n-type doping most, with chemical potentials, counted from the elements at 0 K, of −3.70 eV for Sr, −4.15 eV for Lu, 0.00 eV for Cu and −1.23 eV for S, in equilibrium with elemental Cu, solid SrS from the Materials Project and solid SrLu₂S₄ from the Materials Project.", "In that growth, with the Fermi level at the conduction-band bottom, the formation energies, in the order in which the acceptors would pin it, are −0.68 eV for the Cu vacancy (−), −0.86 eV for the Sr vacancy (2−), −0.45 eV for the Lu vacancy (3−), −0.11 eV for Sr on Lu (−), −0.06 eV for Cu on Lu (2−), 0.08 eV for Cu on Sr (−), 0.59 eV for the Lu vacancy (2−, spin 1/2), 1.65 eV for S on Lu (3−), 2.22 eV for S on Sr (4−), 2.13 eV for S on Sr (3−, spin 1/2), 1.55 eV for S on Sr (2−), 4.43 eV for S on Lu (5−), 3.75 eV for S on Lu (4−, spin 1/2), 1.18 eV for Cu on Lu (−, spin 1/2), 2.61 eV for S on Lu (2−, spin 1/2), 3.37 eV for interstitial S (2−), 4.63 eV for Cu on S (2−, spin 1/2), 3.45 eV for interstitial S (−, spin 1/2), 11.55 eV for Lu on S (3−), 4.02 eV for S on Lu (−), 4.21 eV for Cu on S (−, spin 1), 10.70 eV for Lu on S (2−, spin 1/2), 10.75 eV for Sr on S (2−) and 9.58 eV for Lu on S (−). Where a defect costs more at a greater charge, by these energies it never takes that charge with the Fermi level in the gap. Around the Cu vacancy (−), its 4 nearest S (at first 2.31 to 2.36 Å away) move about 0.05 Å outwards.", "S on Sr (2+), S on Sr (+), S on Lu (3+), S on Lu (2+), S on Cu (3+), S on Cu (2+), Cu on S (3+) and Cu on S (2+) are left out, since each doesn't hold that charge here, and takes electrons from the valence band or from distant atoms. The S vacancy (2−), the S vacancy (−), Sr on S (4−), Sr on S (−), Sr on S (3−) and Cu on S (3−) are left out, since each doesn't hold that charge here, and gives electrons to the conduction band or to distant atoms. Whether a defect holds a charge was tested only in PBEsol or r²SCAN, so a state that is left out might be held with the Fermi level between r²SCAN's band edge and HSE06's. The p-type limit lies beyond r²SCAN's own band edge, so such a state could pin the Fermi level sooner. A hole or an electron in a wide orbital that is made of a band's own states is taken to move with that band's edge from r²SCAN to HSE06. The formation energies above include that change, which is 0.17 eV for Sr on S (2−), 0.17 eV for Lu on S (−) and 0.09 eV for Lu on S (2−, spin 1/2).", "The remaining notes are on the crystal's structure and ground state.", "An estimate puts this formula's other structure higher. It rests on a stored DFT result in our DFT code's r²SCAN+rVV10, shifted by a fit to the scale of our DFT code's r²SCAN. Only the shift depends on a structure that a learned potential relaxed."]}, "run_times": {"this_property": ["Our DFT code, r²SCAN single point (12 atoms, 48 k-points): 11 s on 4 vCPUs (Intel Xeon).", "Our DFT code, HSE06 single point (12 atoms, 48 k-points): 44 s on 16 vCPUs (AMD EPYC).", "Our DFT code, r²SCAN single point with band energies (12 atoms, 96 k-points, bands at 4 k-points): 18 s on 4 vCPUs (Intel Xeon).", "Our DFT code, r²SCAN DFPT Γ-point phonons, permittivity and Born charges with their ground state (12 atoms, 81 k-points, further k-points of its own for the field's response): 51 s on 16 vCPUs (AMD EPYC).", "pydefect, finite-size charge corrections, 171 runs: 2 to 4 s each on 4 vCPUs, summing to 7.4 min.", "Its runs, timed or not, include those on the perfect crystal, and any on an element, but not those behind its hull of competing phases."]}}